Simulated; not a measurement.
{"material": "amorphous SiO₂/largely crystalline HfO₂ with an oxide layer of 75% Nb and 25% Y", "family": "dipole layers between amorphous silica and largely crystalline hafnia", "design": {"dopant": "Y", "codopant": "Nb", "share": 75}, "added_cations_1e14_per_cm2": {"Nb": 5.44, "Y": 1.81}, "method": "Learned potentials made this structure. NEP89 quenched the two films, and PET-MAD relaxed them, and then, with every mass set to 25 u, melted the middle of the stack at 5000 K, held it at 3200 K for 4.5 ps, cooled it to 1400 K in 9 ps and then to 100 K, and relaxed it. r²SCAN at 500 eV (PAW, Γ point, dipole correction) then relaxed it for up to 12 steps, towards 0.12 eV/Å. Atoms tagged 0 stayed where the potentials put them, and those tagged 2 moved as one body. The undoped stacks' and crystalline oxides' values were calculated beforehand in the DFT code, with the same PAW files. A threshold shift is the vacuum step of a blank, which is the same stack with a layer of HfO₂, less this stack's.", "check_against_measurements": "This method missed its check: for six elements, differences between mean shifts were 0.32 V off, where 0.25 was allowed and predicting no change gives 0.44. That supports a large change's direction, and not its size. The other quantities are unchecked. No measured shift was compared for Nb. Measured with Y alone, in other stacks: −0.14 V for 0.1 nm of its oxide, and −0.22 V for 0.7 nm (Zheng et al., IEEE Transactions on Electron Devices, 2022).", "limits": "There is no silicon channel, gate metal or fixed charge, and the layer was put at the interface by hand. The potentials have no explicit long-range electrostatics. PET-MAD's energies favour large dipoles more than r²SCAN's do, so it probably exaggerates differences between layers. The slab's free faces can set its gap. The melt's height is fixed by an assumed volume for each oxide, which the added thickness mostly repeats.", "note": "This is one small glass. Its step scatters from glass to glass by 0.6 to 1.2 V, depending on the layer, so only the mean of many is a prediction. A state's shares are as the DFT code divides it among the atoms, and another division would give other shares.", "zero_of_the_shifts": "The blank only adds HfO₂ to HfO₂, which should shift nothing, yet its vacuum step lies 0.26 ± 0.05 V from that of the stack with no layer, for an unknown cause. So the zero of these shifts is unsure by about that much, and those from the blank were mostly more negative than the measured ones. This layer's mean shift is negative from the blank and positive from the stack with no layer, so the calculation doesn't show which way it moves a threshold.", "threshold_shift_of_all_cells_V": {"mean": -0.268, "standard_error": 0.062, "cells": 126, "mean_from_the_stack_with_no_layer": 0.007}, "r2SCAN": {"vacuum_step_hafnia_less_silica_eV": -1.911, "slab_gap_eV": 3.496, "highest_filled_state_shares": {"O": 0.95, "Si": 0.02, "Hf": 0.01, "Nb": 0.01, "Y": 0.01}, "lowest_empty_state_shares": {"O": 0.31, "Si": 0.0, "Hf": 0.03, "Nb": 0.65, "Y": 0.01}, "threshold_shift_V": 0.293, "largest_force_left_eV_per_angstrom": 0.094, "dopants": {"Nb": {"effective_coordination_number": 4.87, "oxygen_bond_angstrom": 1.936, "share_of_its_oxygens_on_Si": 0.25, "share_of_its_oxygens_on_Hf": 0.42}, "Y": {"effective_coordination_number": 6.06, "oxygen_bond_angstrom": 2.306, "share_of_its_oxygens_on_Si": 0.42, "share_of_its_oxygens_on_Hf": 0.42}}, "Si_O_Si_bridges": 45, "oxygens_on_one_Si": 7, "O_O_bonds": 0}, "structure_from_the_learned_potentials": {"cell_angstrom": [10.5, 10.5, 30.0], "elements": "O O O O Si O Si O O O O O Si O O Si Si Si O Si Si O O O Si O Si O O Si O O O Si O O O O O Si Si O O Si O O O O O Si Si O O O O O O Si Si O Si O O O Si Si O O Si O O Si O O Hf Hf O O O O O O O O O Hf Hf O Hf O Hf Hf Hf Hf O O Hf O Hf O O O O O O O O Hf Hf O Hf Hf Hf O O O Hf O O O O O O Hf O Hf O O O O O O Hf Hf O O O Hf O O O O Hf Hf O O O O O Nb Y Nb O O Nb O O O O O O Nb O O O Y O Nb Nb O", "tags": "10110000110111101011100100001110110111110001000101110100000011100101001011211212112221121211122221221211121222221122222121121111121221211112221211111111111111111111111111", "positions_angstrom": [[5.93, 8.129, 14.826], [8.443, 6.073, 7.955], [6.562, 7.129, 12.33], [5.134, 10.045, 12.077], [9.724, 2.888, 8.437], [2.887, 0.908, 8.141], [4.263, 3.494, 7.109], [10.034, 6.24, 5.946], [1.094, 9.285, 9.996], [4.351, 8.645, 9.932], [4.219, 4.968, 6.442], [10.208, 6.595, 10.24], [3.305, 1.833, 9.402], [5.112, 6.095, 10.459], [1.241, 5.454, 12.114], [7.697, 0.242, 5.966], [0.421, 1.874, 10.935], [8.454, 5.959, 6.322], [6.477, 4.532, 12.362], [0.687, 4.228, 13.016], [5.46, 7.275, 13.522], [3.634, 6.554, 8.304], [2.22, 6.694, 6.14], [7.282, 5.737, 14.824], [1.938, 1.7, 7.055], [7.77, 4.581, 5.732], [6.352, 8.117, 6.226], [4.83, 7.526, 6.082], [7.792, 5.613, 10.379], [5.126, 9.997, 10.444], [1.772, 4.84, 16.754], [3.028, 2.708, 6.353], [8.914, 8.85, 9.193], [9.114, 5.689, 9.415], [8.655, 2.882, 7.249], [9.713, 1.947, 9.8], [5.031, 5.767, 13.991], [1.813, 3.834, 14.071], [1.979, 2.02, 10.357], [6.37, 4.532, 14.02], [7.491, 9.409, 8.609], [9.236, 10.458, 5.523], [0.541, 7.594, 8.04], [1.068, 9.57, 11.591], [6.641, 9.567, 5.494], [3.904, 3.24, 8.701], [10.012, 4.357, 9.071], [6.63, 9.918, 9.876], [6.643, 8.289, 7.809], [3.92, 7.057, 9.829], [6.488, 5.817, 11.332], [2.512, 9.941, 12.187], [7.672, 0.173, 7.601], [0.654, 8.096, 12.148], [0.144, 10.117, 7.808], [0.609, 8.67, 5.639], [5.844, 3.1, 6.938], [0.024, 8.908, 8.888], [0.727, 7.261, 6.44], [7.322, 1.73, 5.414], [1.013, 6.755, 11.234], [0.213, 3.032, 12.024], [2.462, 6.931, 10.521], [1.306, 0.767, 5.883], [0.179, 10.134, 6.177], [3.857, 9.49, 12.912], [0.671, 2.4, 7.856], [2.574, 6.988, 15.394], [3.73, 6.478, 6.706], [7.495, 7.1, 5.68], [4.466, 0.942, 10.084], [7.357, 3.101, 6.321], [7.502, 5.493, 20.646], [2.304, 1.856, 20.852], [7.392, 7.086, 24.158], [1.101, 3.592, 20.439], [10.36, 3.83, 18.762], [8.54, 1.837, 24.586], [8.16, 5.435, 17.171], [8.866, 3.588, 22.773], [7.477, 1.817, 20.638], [10.276, 8.821, 20.977], [3.289, 5.333, 24.583], [0.892, 3.584, 22.58], [0.853, 8.836, 24.538], [1.169, 0.053, 20.488], [8.793, 1.913, 18.978], [8.541, 8.835, 24.586], [6.384, 3.64, 20.496], [6.14, 3.589, 22.573], [3.858, 8.941, 18.932], [3.765, 1.875, 19.425], [1.149, 7.015, 20.362], [7.392, 3.587, 24.159], [3.295, 8.84, 24.582], [6.099, 8.838, 24.527], [4.731, 8.839, 23.052], [7.836, 3.664, 19.089], [9.983, 8.837, 23.063], [3.294, 1.837, 24.582], [7.577, 7.31, 18.782], [3.611, 3.587, 22.765], [0.167, 9.849, 18.803], [4.059, 7.887, 12.957], [2.324, 8.764, 20.359], [3.616, 7.087, 22.773], [2.396, 3.328, 18.745], [4.731, 1.839, 23.052], [7.395, 0.086, 24.159], [0.85, 1.838, 24.54], [9.983, 1.838, 23.065], [2.145, 3.585, 24.162], [6.445, 0.075, 20.492], [10.29, 6.526, 15.939], [8.864, 7.09, 22.767], [6.095, 5.338, 24.53], [2.145, 7.087, 24.163], [6.142, 7.085, 22.571], [0.894, 7.09, 22.579], [4.979, 5.349, 20.835], [3.615, 0.09, 22.766], [2.285, 5.301, 20.462], [7.977, 10.497, 18.939], [2.15, 0.086, 24.164], [0.465, 9.117, 16.214], [6.277, 7.148, 20.494], [4.578, 5.429, 17.042], [10.248, 1.751, 20.635], [5.025, 1.872, 20.997], [0.847, 5.341, 24.531], [5.004, 8.859, 20.88], [8.537, 5.34, 24.582], [4.728, 5.336, 23.054], [3.799, 5.283, 18.931], [6.099, 1.84, 24.526], [5.35, 8.905, 17.204], [10.256, 5.317, 20.883], [8.849, 5.439, 19.112], [7.548, 8.824, 20.842], [8.868, 0.087, 22.773], [0.893, 0.086, 22.583], [6.142, 0.086, 22.573], [8.955, 8.772, 19.387], [9.979, 5.34, 23.058], [2.434, 0.394, 18.82], [7.648, 2.101, 17.122], [10.195, 7.089, 18.917], [1.906, 1.669, 16.39], [4.953, 0.184, 19.09], [6.676, 2.111, 15.634], [3.381, 4.813, 15.168], [1.444, 7.345, 16.684], [3.872, 10.041, 14.438], [6.874, 0.328, 14.954], [5.302, 9.984, 15.679], [5.301, 3.519, 14.859], [2.62, 9.051, 17.255], [4.96, 3.523, 19.023], [2.28, 6.848, 18.444], [5.024, 1.215, 16.38], [4.867, 7.108, 18.989], [0.957, 3.208, 17.1], [10.372, 1.481, 17.706], [9.842, 4.868, 13.703], [9.945, 3.586, 16.06], [6.265, 6.76, 16.815], [0.207, 0.436, 11.715], [1.183, 0.017, 17.222], [9.096, 5.167, 15.415], [7.618, 3.384, 14.511]]}, "structure_after_r2SCAN": {"cell_angstrom": [10.5, 10.5, 30.0], "elements": "O O O O Si O Si O O O O O Si O O Si Si Si O Si Si O O O Si O Si O O Si O O O Si O O O O O Si Si O O Si O O O O O Si Si O O O O O O Si Si O Si O O O Si Si O O Si O O Si O O Hf Hf O O O O O O O O O Hf Hf O Hf O Hf Hf Hf Hf O O Hf O Hf O O O O O O O O Hf Hf O Hf Hf Hf O O O Hf O O O O O O Hf O Hf O O O O O O Hf Hf O O O Hf O O O O Hf Hf O O O O O Nb Y Nb O O Nb O O O O O O Nb O O O Y O Nb Nb O", "tags": "10110000110111101011100100001110110111110001000101110100000011100101001011211212112221121211122221221211121222221122222121121111121221211112221211111111111111111111111111", "positions_angstrom": [[5.858, 7.972, 14.835], [8.443, 6.073, 7.955], [6.532, 7.016, 12.35], [5.121, 9.977, 12.073], [9.724, 2.888, 8.437], [2.887, 0.908, 8.141], [4.263, 3.494, 7.109], [10.034, 6.24, 5.946], [1.091, 9.267, 10.0], [4.331, 8.628, 9.926], [4.219, 4.968, 6.442], [10.181, 6.596, 10.242], [3.304, 1.828, 9.404], [5.088, 6.068, 10.445], [1.183, 5.44, 12.125], [7.697, 0.242, 5.966], [0.408, 1.848, 10.905], [8.454, 5.959, 6.322], [6.417, 4.431, 12.301], [0.626, 4.181, 12.972], [5.401, 7.139, 13.514], [3.634, 6.554, 8.304], [2.22, 6.694, 6.14], [7.204, 5.573, 14.787], [1.938, 1.7, 7.055], [7.77, 4.581, 5.732], [6.352, 8.117, 6.226], [4.83, 7.526, 6.082], [7.772, 5.568, 10.368], [5.114, 9.975, 10.44], [1.744, 4.564, 16.732], [3.028, 2.708, 6.353], [8.914, 8.852, 9.195], [9.099, 5.677, 9.413], [8.655, 2.882, 7.249], [9.703, 1.914, 9.772], [4.96, 5.628, 13.966], [1.747, 3.717, 13.996], [1.972, 2.01, 10.354], [6.307, 4.38, 13.957], [7.491, 9.409, 8.609], [9.236, 10.458, 5.523], [0.541, 7.594, 8.04], [1.058, 9.549, 11.592], [6.641, 9.567, 5.494], [3.904, 3.24, 8.701], [10.012, 4.357, 9.071], [6.621, 9.907, 9.877], [6.643, 8.289, 7.809], [3.9, 7.042, 9.829], [6.456, 5.746, 11.306], [2.512, 9.891, 12.174], [7.672, 0.173, 7.601], [0.636, 8.079, 12.153], [0.144, 10.117, 7.808], [0.609, 8.67, 5.639], [5.844, 3.1, 6.938], [0.024, 8.908, 8.888], [0.727, 7.261, 6.44], [7.322, 1.73, 5.414], [0.99, 6.74, 11.235], [0.142, 3.025, 11.955], [2.446, 6.904, 10.532], [1.306, 0.767, 5.883], [0.179, 10.134, 6.177], [3.846, 9.4, 12.889], [0.671, 2.4, 7.856], [2.489, 6.767, 15.352], [3.73, 6.478, 6.706], [7.495, 7.1, 5.68], [4.454, 0.926, 10.097], [7.357, 3.101, 6.321], [7.297, 5.264, 20.62], [2.107, 1.618, 20.846], [7.186, 6.858, 24.132], [0.9, 3.366, 20.417], [10.192, 3.647, 18.722], [8.334, 1.608, 24.56], [8.038, 5.218, 17.139], [8.66, 3.36, 22.747], [7.285, 1.595, 20.613], [10.07, 8.622, 20.955], [3.084, 5.105, 24.557], [0.686, 3.356, 22.554], [0.647, 8.608, 24.512], [0.957, -0.174, 20.457], [8.61, 1.684, 18.95], [8.335, 8.606, 24.56], [6.19, 3.412, 20.467], [5.934, 3.36, 22.547], [3.677, 8.714, 18.919], [3.564, 1.644, 19.42], [0.956, 6.788, 20.346], [7.186, 3.358, 24.133], [3.09, 8.612, 24.556], [5.893, 8.61, 24.501], [4.526, 8.61, 23.027], [7.649, 3.431, 19.067], [9.777, 8.609, 23.038], [3.089, 1.609, 24.556], [7.383, 7.078, 18.76], [3.405, 3.358, 22.739], [-0.038, 9.619, 18.754], [4.036, 7.794, 12.918], [2.116, 8.532, 20.324], [3.41, 6.859, 22.747], [2.203, 3.088, 18.75], [4.525, 1.61, 23.026], [7.189, -0.143, 24.133], [0.645, 1.61, 24.515], [9.777, 1.609, 23.039], [1.939, 3.357, 24.137], [6.253, -0.143, 20.47], [10.194, 6.326, 15.984], [8.658, 6.862, 22.742], [5.889, 5.109, 24.504], [1.939, 6.858, 24.138], [5.936, 6.857, 22.545], [0.688, 6.861, 22.553], [4.771, 5.123, 20.8], [3.409, -0.139, 22.74], [2.086, 5.078, 20.423], [7.776, 10.281, 18.917], [1.944, -0.142, 24.138], [0.348, 8.923, 16.146], [6.077, 6.917, 20.465], [4.47, 5.206, 17.028], [10.048, 1.534, 20.606], [4.833, 1.644, 20.975], [0.641, 5.113, 24.505], [4.802, 8.632, 20.852], [8.331, 5.111, 24.556], [4.523, 5.108, 23.029], [3.608, 5.05, 18.886], [5.893, 1.611, 24.5], [5.224, 8.717, 17.204], [10.053, 5.07, 20.87], [8.665, 5.204, 19.099], [7.344, 8.598, 20.819], [8.662, -0.142, 22.747], [0.688, -0.143, 22.558], [5.937, -0.142, 22.547], [8.753, 8.55, 19.368], [9.773, 5.112, 23.032], [2.24, 0.158, 18.808], [7.615, 1.905, 17.038], [9.988, 6.866, 18.948], [1.747, 1.433, 16.363], [4.757, -0.035, 19.071], [6.651, 1.922, 15.546], [3.325, 4.596, 15.127], [1.35, 7.156, 16.626], [3.849, 9.902, 14.433], [6.828, 0.123, 14.925], [5.25, 9.818, 15.694], [5.255, 3.341, 14.776], [2.476, 8.84, 17.23], [4.763, 3.285, 19.0], [2.086, 6.62, 18.406], [5.009, 1.071, 16.356], [4.669, 6.884, 18.958], [0.82, 2.99, 17.08], [10.25, 1.291, 17.731], [9.779, 4.779, 13.691], [9.856, 3.4, 16.0], [6.128, 6.567, 16.795], [0.214, 0.423, 11.715], [1.016, -0.197, 17.2], [8.995, 4.991, 15.392], [7.565, 3.229, 14.436]]}, "run_times": ["melt and quench of 2 cells with the learned potential PET-MAD, 64 runs (170 atoms): 3,307 to 7,091 s each on 4 vCPUs (AMD EPYC, Intel Xeon).", "r²SCAN relaxation, 127 runs (170 atoms): 112 to 1,051 s each on 16 vCPUs (AMD EPYC, Intel Xeon).", "HSE06 single point, 4 runs (170 atoms): 429 to 949 s each on 16 vCPUs (AMD EPYC, Intel Xeon)."]}